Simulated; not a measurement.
{"formula": "Li2PbNiO4", "space_group": "Imma", "property": "electric field gradients and quadrupole couplings", "method": {"name": "r²SCAN+U (U = 2.4 eV on Ni)", "program": "our DFT code", "known_error": "In our tests on 74 crystals, none a known magnet or with a U, 83 quadrupole couplings lay typically 10% from the measured ones, but small ones can be far off, and in four salts with nearly degenerate d orbitals Fe's Mössbauer splittings were mostly 1.6 to 3 times too large."}, "notes": ["The gradients are for atoms at rest. Vzz is the tensor's principal value of largest size. A coupling is the size of eQVzz/h, for the isotope's tabulated quadrupole moment Q (Stone, IAEA, INDC(NDS)-0833, 2021). A site's number counts its element's sites in the structure's order.", "Spin–orbit coupling is left out, which can move the gradients at and beside Pb. In our tests it moved some heavy elements' by next to nothing, and Bi's in Bi₂Se₃ by over half.", "The gradient at Ni is less sure than the known error says. In our repeats of gradients over 0.3 × 10²¹ V/m² that passed our other checks, our DFT code's and VASP's sizes differed by over a quarter at 17 of 48 sites of Ni and 12 of 44 of Ir, against 4% of all others.", "We haven't compared a gradient at Pb with measurement, so the known error doesn't cover it.", "The gradients are those of the magnetic state, whose order, uneven filling of the orbitals or slight distortion can give a site a gradient or an asymmetry that the structure's symmetry forbids. Where it makes a site's atoms differ, the largest is given. An NQR line leaves out the hyperfine field of that order, which would split it.", "The remaining notes are on the crystal's structure and ground state.", "In our tests on oxides of divalent Mn or Ni, the gap in r²SCAN with a U was mostly too narrow, by up to 1.8 eV.", "r²SCAN+U can choose the wrong magnetic order, or give one to a crystal that really has none."], "caution": "Some of these results are doubtful; see the notes after them.", "structure": {"cell": {"a": 6.148, "b": 6.377, "c": 8.517}, "sites": [["Li", "4a", 0, 0, 0], ["Li", "4c", 0.25, 0.25, 0.25], ["Pb", "4b", 0, 0, 0.5], ["Ni", "4d", 0.25, 0.25, 0.75], ["O", "8h", 0, 0.0202, 0.748], ["O", "8i", 0.2507, 0.25, 0.9989]], "relaxed_in": "r²SCAN+U (U = 2.4 eV on Ni)", "starting_structure": "a calculated one from the Alexandria database"}, "values": {"sites": {"Li1": {"Vzz_1e21_V_per_m2": 0.121, "asymmetry": 0.21, "Vzz_axis": "along a", "isotope": "7Li", "quadrupole_coupling_size_MHz": 0.117, "highest_NQR_line_MHz": 0.059}, "Li2": {"Vzz_1e21_V_per_m2": -0.105, "asymmetry": 0.95, "Vzz_axis": "at 28° to its shortest bond (to O)", "isotope": "7Li", "quadrupole_coupling_size_MHz": 0.101, "highest_NQR_line_MHz": 0.058}, "Pb": {"Vzz_1e21_V_per_m2": -22.5, "asymmetry": 0.38}, "Ni": {"Vzz_1e21_V_per_m2": 1.55, "asymmetry": 0.17, "isotope": "61Ni", "quadrupole_coupling_size_MHz": 6.09, "highest_NQR_line_MHz": 3.06}, "O1": {"Vzz_1e21_V_per_m2": 6.69, "asymmetry": 0.09, "isotope": "17O", "quadrupole_coupling_size_MHz": 4.14, "highest_NQR_line_MHz": 1.24}, "O2": {"Vzz_1e21_V_per_m2": -3.57, "asymmetry": 0.69, "isotope": "17O", "quadrupole_coupling_size_MHz": 2.21, "highest_NQR_line_MHz": 0.615}}}, "ground_state": {"method": "r²SCAN+U", "program": "our DFT code", "energy_above_hull_meV_per_atom": 20, "magnetic_order": "antiferromagnetic"}, "notes_on_the_results": {"notes": ["Where the asymmetry is near 1, Vzz's sign and axis say little."]}, "run_times": {"this_property": ["Our DFT code, r²SCAN+U single point with electric field gradients (32 atoms, 108 k-points, spin-polarised): 47 s on 16 vCPUs (Intel Xeon)."]}}